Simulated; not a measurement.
{"formula": "Ba2Cu2FeF11", "space_group": "P3_2", "property": "magnetic ground state among collinear orders", "method": {"name": "r²SCAN+U (U = 2.5 eV on Fe)", "program": "dft", "known_error": "On oxides and halides with a U in our tests, it told rightly whether a magnet has a net moment or is an antiferromagnet in 158 of 184, missed measured ordered moments by 0.3 μB on average, and gave an order to 10 of 11 that really have none. Its competing phases and elements may have used any of our builds. Put on one zero, their energies agreed within 0.13 meV per atom in nine of ten, but about one magnetic run in fifty ended in another state."}, "notes": ["The moments are spins alone, and a site's is that within a sphere whose radius is about 0.4 of its atom's shortest bond.", "A label such as Cu1 counts that element's sites, in the structure's order."], "caution": "Some of these results are doubtful; see the notes after them.", "structure": {"cell": {"a": 7.424, "c": 14.049}, "sites": [["Ba", "3a", -0.0014, 0.1649, 0], ["Ba", "3a", 0.5236, 0.2089, 0.8068], ["Cu", "3a", 0.0953, 0.4548, 0.7544], ["Cu", "3a", 0.3279, 0.3115, 0.5839], ["Fe", "3a", 0.167, 0.5082, 0.2683], ["F", "3a", 0.0277, 0.3931, 0.1517], ["F", "3a", 0.0493, 0.1755, 0.5438], ["F", "3a", 0.0595, 0.6107, 0.59], ["F", "3a", 0.0823, 0.7481, 0.0475], ["F", "3a", 0.2024, 0.5359, 0.9025], ["F", "3a", 0.2446, 0.0051, 0.6605], ["F", "3a", 0.2685, 0.5939, 0.3997], ["F", "3a", 0.3029, 0.1146, 0.1264], ["F", "3a", 0.4178, 0.3718, 0.9643], ["F", "3a", 0.4286, 0.3497, 0.4518], ["F", "3a", 0.5892, 0.1927, 0.2939]], "relaxed_in": "r²SCAN+U (U = 2.5 eV on Fe)", "starting_structure": "a guess, made by putting other elements into another crystal's structure, and relaxing or resizing it with learned potentials"}, "values": {"magnetic_order": "antiferromagnetic", "kind_of_order_is_decided_in_this_method": true, "net_moment_μB_per_formula_unit": 0.0, "site_moments_μB": {"Cu1": [0.75, -0.75], "Cu2": [0.76, -0.76], "Fe": [4.04, -4.04], "F1": [0.11, -0.11], "F2": [0.06, -0.06], "F3": [0.1, -0.1], "F5": [0.08, -0.08], "F6": [0.08, -0.08], "F8": [0.07, -0.07], "F9": [0.09, -0.09], "F10": [0.1, -0.1], "F11": [0.06, -0.06]}, "list_of_orders": [{"order": "the ground state's order (spins opposed in none of the Cu1–Cu2 pairs at 3.15 Å, all of the Cu1–Fe pairs at 3.26 Å and none of the Cu2–Fe pairs at 3.61 Å)", "energy_meV_per_magnetic_atom": -6.5}, {"order": "spins opposed in none of the Cu1–Cu2 pairs at 3.15 Å, all of the Cu1–Fe pairs at 3.26 Å and 2/3 of the Cu2–Fe pairs at 3.61 Å", "energy_meV_per_magnetic_atom": -6.4}, {"order": "spins opposed in 1/3 of the Cu1–Cu2 pairs at 3.15 Å, all of the Cu1–Fe pairs at 3.26 Å and 1/3 of the Cu2–Fe pairs at 3.61 Å", "energy_meV_per_magnetic_atom": -4.7}, {"order": "Cu opposed to Fe (spins opposed in none of the Cu1–Cu2 pairs at 3.15 Å, all of the Cu1–Fe pairs at 3.26 Å and all of the Cu2–Fe pairs at 3.61 Å)", "energy_meV_per_magnetic_atom": -1.1}, {"order": "parallel spins", "energy_meV_per_magnetic_atom": 0}, {"order": "spins opposed in all of the Cu1–Cu2 pairs at 3.15 Å, none of the Cu1–Fe pairs at 3.26 Å and none of the Cu2–Fe pairs at 3.61 Å", "energy_meV_per_magnetic_atom": 0.9}]}, "ground_state": {"method": "r²SCAN+U", "program": "dft", "energy_above_hull_meV_per_atom": 1}, "notes_on_the_results": {"notes": ["By their coarse meshes of k-points, the list's energies can be several meV off.", "Spins are parallel out to 3.14 Å, and opposed in all of the Cu1–Fe pairs at 3.27 Å and in all of the Cu1–Cu2 pairs at 3.42 Å. The spins form (001) layers 2.4 Å apart, two up and two down.", "This is the lowest state found from 17 collinear starts. The list's distances and energies, per Cu or Fe atom, are from rougher runs with fewer k-points, on the structure relaxed from parallel spins. With the two compared states relaxed and with the full k-points, this state lies 7.3 meV per Cu or Fe atom below parallel spins. The list leaves out further states, from −4.4 up.", "The crystal has moments on Cu, which has no U, and in our tests on such compounds the gap in r²SCAN+U was typically a third of HSE06's."]}}